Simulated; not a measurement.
{"subject": "Diffusion of one Cu adatom on Ir(111) under 1.5% of biaxial compression", "series": ["Adatoms on Ir(111) under 1.5% of biaxial compression, in which the adatom changes", "Cu adatoms on Ir(111), under strain, in which the biaxial strain changes"], "substrate": "The cell has Ir₆₄ and one adatom, in 10.68 × 10.68 Å at 60°, and is 22.1 Å high. It was cut from the fcc crystal (a = 3.834 Å in r²SCAN+rVV10), with close-packed rows along x, and its lowest 32 atoms are held. The clean slab was relaxed in each semilocal method, also from one random shake, which found nothing lower by over 0.02 eV. No other reconstruction was tried, whatever the real face does.", "method": {"r²SCAN+rVV10": "Plane-wave PAW in the DFT code, with a cutoff of 570 eV (the middle of a smooth one), 3 × 3 k-points centred on Γ, Gaussian smearing of 0.15 eV extrapolated to zero, and a dipole correction. Sites and saddles were run without spin, unless a test of each found a lower magnetic state. Each site and saddle is converged to 0.03 eV/Å on DFT's own forces, and each saddle's DFT curvature along its path is negative or nearly zero, unless a doubt says otherwise. Forces had an SCF tolerance of 1e-6 eV an atom, which is looser than the default. Each energy had the default, and the program's search for lower electronic states.", "PBEsol": "Converged in the same way at its own lattice constant (-0.1%), with a cutoff of 420 eV. Its points began at r²SCAN+rVV10's, and it had no search of its own for other sites or paths.", "RPBE": "Converged in the same way at its own lattice constant (+1.4%), with a cutoff of 420 eV. Its points began at r²SCAN+rVV10's, and it had no search of its own for other sites or paths.", "search": "The learned potential PET-MAD-S v1.6.0 and then PET-OMAD-S v1.0.0, corrected to this case's 12 r²SCAN+rVV10 points, proposed the structures. From 6 unlike places it found 2 sites and traced 2 paths between sites, and 4 exchanges with one surface atom, of which DFT followed the lowest if it came within about 0.6 eV of the hops. Every energy here is DFT's, but which sites a saddle joins, and the stability of each point in other directions, rest on that corrected potential. An exchange that DFT didn't follow can still end far below the adatom's lowest site.", "left_out": "The energies have no zero-point or thermal part, and no spin–orbit coupling. The cell is neutral, and the surface has no defects but those named."}, "known_errors": ["No measurement on a strained, capped, alloyed or partly covered metal was compared. Against 87 measured barriers on flat faces, mostly of metals, r²SCAN+rVV10's median error is 26% (0.08 eV), more often too high than too low, which misses our mark of 20%. Between cases that share an adatom or a substrate and differ by over 0.1 eV, it has the right order in 169 of 186 pairs, with a mean error of 47% of the mean difference. The measurements have errors too, and those of different laboratories sometimes differ severalfold. On the 67 that all three have, the median errors are 25% in r²SCAN+rVV10, 26% in PBEsol and 19% in RPBE.", "Against 26 measured adsorption energies of metal atoms, nearly all on metals, r²SCAN+rVV10's median error is 26% (0.53 eV; always guessing the measured median gives 15%), and it binds too strongly in 21. That misses our mark of 10%.", "A harder search from other starts, begun on another potential, was made for 24 random cases of this sort. It changed none of 31 barriers by over 0.03 eV, and 2 more had a value in only one of the searches. Rearranged structures are only met by chance, and it met one over 0.1 eV below the usual search's lowest in 1 of those cases. In one its lowest site was 1.6 eV (20%) higher.", "In 15 random cases on flat metals, two more layers with a finer k-mesh and more vacuum changed barriers by a mean of 0.01 eV (2% of their mean size) and at most 0.03 eV, and adsorption energies by a mean of 0.04 eV (1% or less of their mean size) and at most 0.14 eV. In 1 case the larger cell gave no barrier. In one more the two cells' lowest sites were unlike structures, 2.8 eV apart.", "In 11 random cases on flat metals, a wider cell changed barriers by a mean of 0.01 eV (3% of their mean size) and at most 0.07 eV, and adsorption energies by a mean of 0.04 eV (1% of their mean size) and at most 0.11 eV. In one more the two cells' lowest sites were unlike structures, 1.1 eV apart."], "meanings": "An adsorption energy is from the clean slab and the free atom, and is negative where the atom binds. A barrier for hopping is the highest saddle on the lowest route that was found from the adatom's lowest site to a copy of it, less that site's energy. A structure counts as rearranged, and not as a site, if an atom of the slab has left its place, or if the adatom lies over 2 Å below where it would touch the slab from above (by covalent radii).", "energies_eV": {"barrier for hopping, in the easiest direction": {"r²SCAN+rVV10": 0.158, "PBEsol": 0.155, "RPBE": 0.129}, "adsorption energy": {"r²SCAN+rVV10": -3.632, "PBEsol": -3.552, "RPBE": -2.717}}, "agreement_between_methods": ["The barrier for hopping spans 0.029 eV among these 3 methods, or 20% of their mean size.", "The adsorption energy spans 0.915 eV among these 3 methods, or 28% of their mean size.", "They agree on the sign of each energy that more than one of them gives."], "rates_per_second": {"about": "At 25, 100, 250 and 400 °C, for crossing one copy of that saddle from the site that its barrier counts from, by transition-state theory with no tunnelling or recrossing. Every method takes r²SCAN+rVV10's prefactors, which treat the adatom alone, on a held slab, as a quantum harmonic oscillator. The prefactors haven't been checked against measurements, and an error of 0.1 eV in a barrier changes a rate 49-fold at 25 °C and 5.6-fold at 400 °C.", "hopping, in the easiest direction": {"prefactor": "2.2e12, 2.2e12, 2.2e12, 2.2e12 (from vibrations of 2.8, 2.8 and 6.3 THz at the site, and 3.7 and 6.4 THz across the saddle)", "note": "The barrier is under 3 kT from 250 °C in RPBE, and from 400 °C in r²SCAN+rVV10 and PBEsol. The motion is then no longer by separate hops, and the rate is only a scale.", "r²SCAN+rVV10": "4.6e9, 1.6e10, 6.5e10, 1.4e11", "PBEsol": "5.2e9, 1.8e10, 7.0e10, 1.5e11", "RPBE": "1.4e10, 3.9e10, 1.2e11, 2.4e11", "fastest_over_slowest": "3.1, 2.5, 1.9, 1.6"}}, "routes_in_r²SCAN+rVV10": {"barrier for hopping, in the easiest direction": "Routes of this height span the whole plane. On the corrected potential one of them has 2 moves, of 1.5 and 1.5 Å, and advances by (-2.7, 0.0) Å."}, "sites_and_saddles_in_r²SCAN+rVV10": {"lowest site": {"place": "an fcc hollow (above no atom of the second layer)", "nearest_neighbours_A": "3 Ir at 2.49", "height_over_the_clean_slab's_outermost_atom_A": 1.95, "most_displaced_atom_of_the_slab": "Ir, by 0.04 Å", "adatom's_Bader_charge_e": 0.31, "adatom's_Hirshfeld_moment_muB": 0.0, "change_in_the_work_function_eV": -0.6, "atoms_around_the_adatom_A": "Cu 0.00 0.00 0.00; Ir 0.00 1.57 -1.93; Ir -1.36 -0.79 -1.93; Ir 1.36 -0.79 -1.93; Ir -2.68 1.55 -1.95; Ir 2.68 1.55 -1.95; Ir 0.00 -3.09 -1.95"}, "saddle of the hop": {"energy_over_the_lowest_site_eV": 0.158, "place": "a bridge", "nearest_neighbours_A": "2 Ir at 2.42", "height_over_the_clean_slab's_outermost_atom_A": 2.0, "most_displaced_atom_of_the_slab": "Ir, by 0.04 Å", "adatom's_Bader_charge_e": 0.31, "adatom's_Hirshfeld_moment_muB": 0.0, "change_in_the_work_function_eV": -0.62, "adatom's_rough_share_of_the_motion_along_the_path": 0.99, "atoms_around_the_adatom_A": "Cu 0.00 0.00 0.00; Ir 0.72 1.18 -1.99; Ir -0.66 -1.21 -1.99; Ir -1.97 1.14 -1.96; Ir 2.03 -1.17 -1.97; Ir -0.64 3.46 -1.99; Ir -3.32 -1.18 -1.99; Ir 3.38 1.14 -1.99; Ir 0.70 -3.50 -1.99"}, "other site 1": {"energy_over_the_lowest_site_eV": 0.035, "place": "an hcp hollow (above an atom of the second layer)", "nearest_neighbours_A": "1 Ir at 2.49, 2 Ir at 2.50", "height_over_the_clean_slab's_outermost_atom_A": 1.96, "most_displaced_atom_of_the_slab": "Ir, by 0.04 Å", "adatom's_Bader_charge_e": 0.31, "adatom's_Hirshfeld_moment_muB": 0.0, "change_in_the_work_function_eV": -0.59, "atoms_around_the_adatom_A": "Cu 0.00 0.00 0.00; Ir -1.36 0.79 -1.94; Ir 0.00 -1.57 -1.94; Ir 1.36 0.79 -1.94; Ir -2.68 -1.55 -1.95; Ir 0.00 3.09 -1.95; Ir 2.68 -1.55 -1.95; Ir 0.00 0.00 -4.14"}}, "clean_surface": {"work_function_eV": {"r²SCAN+rVV10": 5.59, "PBEsol": 5.59, "RPBE": 5.32}, "top_layer's_d_band_centre_from_the_Fermi_level_eV": {"r²SCAN+rVV10": {"Ir": -2.44}}}, "free_atom": {"moment_muB": {"r²SCAN+rVV10": 1.0, "PBEsol": 1.0, "RPBE": 1.0}}, "run_times": ["r²SCAN+rVV10 relaxation of a bulk metal in the DFT code (1 atoms): 12 s on 8 vCPUs (AMD EPYC).", "r²SCAN+rVV10 relaxation of a clean slab (64 atoms): 509 s on 16 vCPUs (AMD EPYC).", "search for sites and paths on the learned potential PET-MAD-S v1.6.0 (65 atoms): 268 s on 8 vCPUs (AMD EPYC).", "r²SCAN+rVV10 single points that steer the search in the DFT code, 2 runs (65 atoms): 108 to 286 s each on 16 vCPUs (Intel Xeon).", "search for sites and paths on the learned potential PET-OMAD-S v1.0.0, corrected to the DFT points so far, 2 runs (65 atoms): 104 to 125 s each on 8 vCPUs (AMD EPYC).", "r²SCAN+rVV10 points that settle a minimum, and its search for lower states, in the DFT code, 2 runs (65 atoms): 852 to 1,187 s each on 16 vCPUs (Intel Xeon, Intel Xeon 6975P-C).", "r²SCAN+rVV10 points that settle a saddle, and its search for lower states, in the DFT code (65 atoms): 1,346 s on 16 vCPUs (Intel Xeon 6975P-C).", "r²SCAN+rVV10 single point of a clean slab, with the search for lower states, in the DFT code (64 atoms): 495 s on 16 vCPUs (AMD EPYC).", "r²SCAN+rVV10 states of a free atom in the DFT code (1 atoms): 40 s on 8 vCPUs (AMD EPYC).", "r²SCAN+rVV10 single points for the adatom's vibrations in the DFT code, 2 runs (65 atoms): 298 to 910 s each on 16 vCPUs (AMD EPYC, Intel Xeon).", "PBEsol relaxation of a bulk metal in the DFT code (1 atoms): 8 s on 8 vCPUs (AMD EPYC).", "PBEsol relaxation of a clean slab, 2 runs (64 atoms): 13 to 184 s each on 16 vCPUs (AMD EPYC).", "PBEsol single point of a clean slab, with the search for lower states, in the DFT code (64 atoms): 207 s on 16 vCPUs (AMD EPYC).", "PBEsol states of a free atom in the DFT code (1 atoms): 11 s on 8 vCPUs (AMD EPYC).", "PBEsol points that settle a minimum, and its search for lower states, in the DFT code, 2 runs (65 atoms): 231 to 233 s each on 16 vCPUs (Intel Xeon).", "PBEsol points that settle a saddle, and its search for lower states, in the DFT code (65 atoms): 530 s on 16 vCPUs (AMD EPYC 9755).", "RPBE relaxation of a bulk metal in the DFT code (1 atoms): 9 s on 8 vCPUs (AMD EPYC).", "RPBE relaxation of a clean slab, 2 runs (64 atoms): 23 to 199 s each on 16 vCPUs (AMD EPYC, Intel Xeon).", "RPBE single point of a clean slab, with the search for lower states, in the DFT code (64 atoms): 252 s on 16 vCPUs (Intel Xeon).", "RPBE states of a free atom in the DFT code (1 atoms): 11 s on 8 vCPUs (AMD EPYC).", "RPBE points that settle a minimum, and its search for lower states, in the DFT code, 2 runs (65 atoms): 270 to 514 s each on 16 vCPUs (AMD EPYC 9755, Intel Xeon).", "RPBE points that settle a saddle, and its search for lower states, in the DFT code (65 atoms): 277 s on 16 vCPUs (AMD EPYC)."]}